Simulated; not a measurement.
{"formula": "In7GaP8", "space_group": "F-43m", "property": "point defect", "of": {"defect": "Mg on In's site", "site": ["In", "24g", 0.0004, 0.25, 0.25]}, "method": {"name": "r²SCAN+rVV10 supercell at one k-point, searched from several starting structures in PBEsol, corrected for its size, and set against HSE06's band edges", "program": "VASP 6.6.1, with our DFT code for the band edges and the permittivity, and pydefect 0.10.1 for the correction", "known_error": "Twenty-four acceptors' levels were 0.26 eV from measured ones on average, and mostly too deep; formation energies were 0.5 eV off for Schottky and Frenkel pairs, nearly all in halides, and a like calculation of neutral oxygen vacancies was 0.8 eV off."}, "notes": ["Charges from +1 to −1 were calculated, in a supercell of 64 atoms whose images lie 11.7 Å apart. There, at one mean-value k-point, away from Γ, VASP relaxed nine defect structures with PBEsol, and then, with r²SCAN+rVV10, the best at each charge that the defect held. A relaxation stops, often at its first step in the second functional, once it is predicted to gain under 4 meV more in the first or 8 meV in the second, and that gain is counted. One that runs out of steps may have up to 50 meV left. The size correction (after Kumagai and Oba) uses a static permittivity of 12.5. Of two sites it is on the one that is lowest at a charge of −1, by 0.03 eV in PBEsol. Its other charges were started only there, and on another site its levels may differ.", "Only the nearest neighbours are listed, so longer bonds may be left out."], "caution": "Some of these results are doubtful; see the notes after them.", "values": {"host_band_gap_eV": 1.41, "stable_charges": [0, -1], "transition_levels": [{"charges": "0/-1", "above_valence_band_eV": 0.05, "below_conduction_band_eV": 1.36, "kind": "shallow acceptor"}], "formation_energy_with_fermi_level_at_valence_band_top_eV": {"0": 1.18, "-1": 1.23}, "formation_energy_with_fermi_level_in_mid_gap_eV": 0.52, "growth_for_these_energies": {"favours_the_defect": "most", "chemical_potentials_from_elements_at_0_K_eV": {"Mg": -1.23, "In": -0.51}, "in_equilibrium_with": ["the phases into which the crystal would decompose, in its place", "solid GaP from the Materials Project", "solid Mg₃P₂ from the Materials Project", "solid MgP₄ from the Materials Project"]}}, "structure": {"cell": {"a": 11.661}, "sites": [["In", "4a", 0, 0, 0], ["In", "24g", 0.0004, 0.25, 0.25], ["Ga", "4b", 0.5, 0.5, 0.5], ["P", "16e", 0.3804, 0.3804, 0.3804], ["P", "16e", 0.875, 0.875, 0.875]], "relaxed_in": "r²SCAN+rVV10", "starting_structure": "an ordered model of a disordered alloy, made by putting other elements into a structure from the Materials Project or the Crystallography Open Database and relaxing it with the learned potential PET-OMat"}, "ground_state": {"method": "r²SCAN+rVV10", "program": "our DFT code", "energy_above_hull_meV_per_atom": 14, "magnetic_order": "none"}, "notes_on_the_results": {"notes": ["Aligned by the mean electrostatic potential, HSE06's valence-band top lies 0.23 eV below r²SCAN+rVV10's, and its conduction-band bottom 0.16 eV above r²SCAN+rVV10's, whose gap is 1.02 eV with the supercell's settings. Unless it is said below, a deep level stays put while those edges move, so its depth changes by that edge's shift.", "The level (0/−1) is shallow: no deeper state of its hole was found by a search that began in PBEsol, and a hydrogen-like model with a calculated band mass of 0.56 free-electron masses binds it by roughly 0.049 eV.", "At a charge of −1, it has 4 P at 2.49 to 2.53 Å, where In had 4 P at 2.53 to 2.56 Å.", "These energies put the crystal 14 meV per atom above its competing phases of other formulas, which is within the functional's error, so it is taken as level with them, which narrows the chemical potentials' range or fixes them.", "With the Fermi level at the valence-band top, the formation energy is 2.06 eV at a charge of +1. By these runs that charge is never stable, and in a larger cell the defect may not keep it.", "With the Fermi level less than 0.18 eV below the conduction-band bottom its energy is below zero, so it would form until it had pushed the Fermi level back.", "The remaining notes are on the crystal's structure and ground state.", "At its size, the gap in r²SCAN+rVV10 is typically 20 to 40% too narrow, by our tests, and can be under half the real one."]}, "run_times": {"this_property": ["Our DFT code, r²SCAN single point, 2 runs (16 atoms): 5 s (3×3×3 k-mesh) and 8 s (5×5×5 k-mesh) on 4 vCPUs (AMD EPYC).", "Our DFT code, r²SCAN single point with band energies, 3 runs (16 atoms): from 6 s (3×3×3 k-mesh, bands at 2 k-points) to 12 s (3×3×3 k-mesh, bands at 22 k-points) on 4 vCPUs (AMD EPYC), summing to 28 s.", "Our DFT code, HSE06 single point (16 atoms, 4×4×4 k-mesh): 46 s on 16 vCPUs (AMD EPYC).", "Our DFT code, r²SCAN DFPT Γ-point phonons, permittivity and Born charges with their ground state (16 atoms, 4×4×4 k-mesh, 6×6×6 k-mesh for the density and further k-points of its own for the field's response): 83 s on 16 vCPUs (AMD EPYC).", "pydefect, finite-size charge corrections, 8 runs: 2 to 3 s each on 4 vCPUs (AMD EPYC), summing to 17 s.", "Its runs, timed or not, include those on the perfect crystal, and any on an element, but not those behind its hull of competing phases."]}}